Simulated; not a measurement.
{"series": "Core levels after adsorption of F on the bare (100) faces of cubic nitrides and carbides", "what_changes": "the compound", "about": "These values are gathered from the members' own records, and the series may have further members that aren't given here. A pair of members is compared in the methods that have both. The methods disagree on it if two put it in opposite orders, each by more than any stated margin, and it's otherwise too close to tell if one is within that margin. Signs are counted likewise. A percentage is null where the mean size is within the margin. Agreement between methods doesn't show that they're right.", "quantities": [{"quantity": "F 1s binding energy from the Fermi level, in eV", "methods_and_checks": ["Plane-wave PAW DFT in VASP 6.6.1, as the difference of total energies with and without a core hole, corrected on a surface for the hole's periodic images. Each functional takes the same structure, which r²SCAN+rVV10 in our DFT code relaxed, mostly from a learned potential's proposal. Each element's binding energies are tied to one measured line, so the functionals' agreement on their size shows little, and it's their changes between members that test them. The runs have a frozen core, and on our test molecules r²SCAN's 2p shifts of Al, Si, P and S were on average 6 to 7% larger than all-electron PySCF's, by up to 0.6 eV, and some metals' were off by as large a share or more. A small shift whose initial- and final-state parts nearly cancel can be off by a larger one. A member with unlike atoms of an element gives the sort that its note names. Unless the quantity names an element, that atom can be of another element from one member to the next, as the one that binds comes first. Outside metals each face has its own zero, its vacuum level, so a change of binding energy between faces includes that of their potentials, and spectra wouldn't show it as it stands. Members can differ in their site and coverage, and their own records have the known errors."], "members": [{"member": "bare TiN(100)", "note": "1s of F, bonded to Ti of the surface; its sort is unchecked against measurements", "r²SCAN": 684.04, "RPBE": 683.96, "PBEsol": 683.97}, {"member": "bare cubic TaN(100), distorted", "note": "1s of F, bonded to Ta of the surface; its own record has a doubt; its sort is unchecked against measurements. Here the slab is probably too thin or too distorted, so Ta's lines may be off by 0.8 eV, which can be most of a shift, and others are less sure.", "r²SCAN": 684.34, "RPBE": 684.3, "PBEsol": 684.31}], "agreement": {"margin": 0.1, "all methods": {"on_each_member's_sign": {"agree": 2, "disagree": 0}, "on_each_pair's_order": {"agree": 1, "disagree": 0}}, "RPBE against r²SCAN": {"on_each_member's_sign": {"agree": 2, "disagree": 0}, "on_each_pair's_order": {"agree": 1, "disagree": 0}, "mean_difference": -0.06, "mean_absolute_difference_as_percent_of_the_mean_size": 0.0, "mean_absolute_difference_in_changes_between_members_as_percent_of_their_mean_size": 13.3}, "PBEsol against r²SCAN": {"on_each_member's_sign": {"agree": 2, "disagree": 0}, "on_each_pair's_order": {"agree": 1, "disagree": 0}, "mean_difference": -0.05, "mean_absolute_difference_as_percent_of_the_mean_size": 0.0, "mean_absolute_difference_in_changes_between_members_as_percent_of_their_mean_size": 13.3}}}, {"quantity": "shift from the substrate's own line, of a surface atom that the species has changed, in eV", "methods_and_checks": ["Plane-wave PAW DFT in VASP 6.6.1, as the difference of total energies with and without a core hole, corrected on a surface for the hole's periodic images. Each functional takes the same structure, which r²SCAN+rVV10 in our DFT code relaxed, mostly from a learned potential's proposal. Each element's binding energies are tied to one measured line, so the functionals' agreement on their size shows little, and it's their changes between members that test them. The runs have a frozen core, and on our test molecules r²SCAN's 2p shifts of Al, Si, P and S were on average 6 to 7% larger than all-electron PySCF's, by up to 0.6 eV, and some metals' were off by as large a share or more. A small shift whose initial- and final-state parts nearly cancel can be off by a larger one. A member with unlike atoms of an element gives the sort that its note names. Unless the quantity names an element, that atom can be of another element from one member to the next, as the one that binds comes first. Outside metals each face has its own zero, its vacuum level, so a change of binding energy between faces includes that of their potentials, and spectra wouldn't show it as it stands. Members can differ in their site and coverage, and their own records have the known errors."], "members": [{"member": "bare TiN(100)", "note": "2p3/2 of surface Ti bonded to 5 N, and to F of the species; its sort is unchecked against measurements", "r²SCAN": 0.89, "RPBE": 0.79, "PBEsol": 0.78}, {"member": "bare cubic TaN(100), distorted", "note": "4f7/2 of surface Ta bonded to 5 N, and to F of the species; its own record has a doubt; its sort is unchecked against measurements. Here the slab is probably too thin or too distorted, so Ta's lines may be off by 0.8 eV, which can be most of a shift, and others are less sure.", "r²SCAN": 0.31, "RPBE": 0.23, "PBEsol": 0.21}], "agreement": {"margin": 0.1, "all methods": {"on_each_member's_sign": {"agree": 2, "disagree": 0}, "on_each_pair's_order": {"agree": 1, "disagree": 0}}, "RPBE against r²SCAN": {"on_each_member's_sign": {"agree": 2, "disagree": 0}, "on_each_pair's_order": {"agree": 1, "disagree": 0}, "mean_difference": -0.09, "mean_absolute_difference_as_percent_of_the_mean_size": 15.0, "mean_absolute_difference_in_changes_between_members_as_percent_of_their_mean_size": 3.4}, "PBEsol against r²SCAN": {"on_each_member's_sign": {"agree": 2, "disagree": 0}, "on_each_pair's_order": {"agree": 1, "disagree": 0}, "mean_difference": -0.105, "mean_absolute_difference_as_percent_of_the_mean_size": 17.5, "mean_absolute_difference_in_changes_between_members_as_percent_of_their_mean_size": 1.7}}}]}